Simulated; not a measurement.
{"formula": "Bi2O2(SO4)", "space_group": "C2/c", "property": "vacancy", "of": {"defect": "Bi vacancy", "charge": 0}, "method": {"name": "r²SCAN supercell, relaxed in a fixed cell", "program": "dft", "known_error": "In 25 pure metals the vacancy's energy was 0.3 eV from the measured one on average and up to 1.1 eV off, and five vacancies other than O's in compounds with a gap were 0.2 to 1.1 eV too low; no alloy or metallic compound was checked, and of magnetic compounds only two oxides, whose O vacancies were 0.3 and 0.9 eV too high."}, "notes": ["It is in a supercell of 108 atoms that repeats every 11.2 Å.", "In the compound the chemical potential of Bi is at most its element's, and wherever it is lower, the vacancy costs less by as much.", "Only the neutral defect was calculated, though in a crystal with a gap a charged one may cost less.", "The values leave out spin–orbit coupling.", "The remaining notes are on the crystal's structure and ground state.", "With spin–orbit coupling a gap in r²SCAN is usually too narrow, so it needn't be nearer the real one than the gap without."], "structure": {"cell": {"a": 14.227, "b": 4.229, "c": 8.191, "beta": 106.66}, "sites": [["Bi", "8f", 0.1678, -0.0115, 0.0833], ["S", "4e", 0, 0.4499, 0.25], ["O", "8f", 0.0084, 0.246, 0.4006], ["O", "8f", 0.09, 0.3561, 0.7826], ["O", "8f", 0.248, 0.4735, 0.622]], "relaxed_in": "r²SCAN", "starting_structure": "a calculated one from the Open Quantum Materials Database"}, "values": {"formation_energy_with_its_atom_put_in_its_element_eV": 6.21, "the_same_with_no_atom_moved_eV": 8.86, "element_as": "rhombohedral Bi (space group R-3m)", "change_of_net_moment_muB": 1.0}, "ground_state": {"method": "r²SCAN", "program": "dft", "energy_above_hull_meV_per_atom": 0, "magnetic_order": "none"}, "notes_on_the_results": {"notes": ["Relaxing moves the nearest atoms: 6 O by between 1.15 Å inwards and 0.43 Å outwards. That counts only the distance from the site, and the whole move is up to 1.68 Å. The distances that shorten by 0.4 Å or more, to under 3.6 Å, are 1 O–O from 2.76 to 1.32 Å, 1 Bi–O from 2.77 to 2.29 Å, 1 Bi–O from 4.70 to 3.39 Å, 1 O–S from 3.87 to 3.41 Å, 1 O–O from 4.10 to 3.12 Å, 2 O–O from 3.64 to 3.18 Å and 4 more, which may include new bonds.", "The crystal's gap in r²SCAN is 3.34 eV, and the vacancy leaves 1.0 electrons in it, about 0.5 eV above the valence band, and 1.0 empty states in it, about 1.9 eV above the valence band.", "One Bi lies 8.2 Å away, about as far as the supercell reaches, yet its bond to one O, which is 6.5 Å from the defect, goes from 2.65 to 2.82 Å. So the distortion may be that of the defect and its copies together, and a lone one's may differ. A learned potential (PET-OMat) gave DFT its first guess, and found no other low minimum by pushing the atoms around this vacancy. Eight further starting structures for DFT had a new bond between two of the vacancy's anions, or one anion moved into the empty site. One of the first kind gave the lowest form. Also relaxed: the same site from the undistorted crystal, 0.59 eV higher (its largest move is O's 0.66 Å and its shortest new contact is Bi–O at 2.10 Å); the same site from its first guess, 0.62 eV higher (its largest move is O's 0.63 Å and its shortest new contact is Bi–O at 2.08 Å); the same site from a starting structure with bonded anions, 0.76 eV higher (its largest move is O's 0.70 Å and its shortest new contact is Bi–O at 2.29 Å); the same site from a starting structure with an anion in the empty site, 1.24 eV higher; the same site from a starting structure with an anion in the empty site, 1.73 eV higher; the same site from a starting structure with an anion in the empty site, 2.13 eV higher; the same site from a starting structure with an anion in the empty site, 2.20 eV higher.", "The remaining notes are on the crystal's structure and ground state.", "Without spin–orbit coupling, a wide gap in r²SCAN of an oxide of Bi is typically within about 10% of the measured edge of absorption."]}, "run_times": {"this_property": ["The learned potential PET-OMat, relaxations of a supercell with a vacancy (107 atoms, 1 defect position): 3.7 min on 16 vCPUs (AMD EPYC).", "r²SCAN relaxation in a fixed cell, 17 runs (4 k-points): from 42 s (108 atoms, 8 steps) to 3.3 min (107 atoms, spin-polarised, 16 steps) on 16 vCPUs (AMD EPYC), summing to 30 min.", "r²SCAN single point, 24 runs: from 10 s (18 atoms, 96 k-points) to 2.5 min (107 atoms, 16 k-points, spin-polarised) on 16 vCPUs (AMD EPYC), summing to 19 min.", "r²SCAN single point (18 atoms, 24 k-points): 8 s on 4 vCPUs (AMD EPYC).", "Together these used 14 vCPU-hours.", "Its runs, timed or not, include those on the perfect crystal, but not any shared ones behind its element's energy."]}}